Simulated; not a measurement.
{"guest": "O", "face": "Ni(111)", "about": "O on the face and between the atoms under it. That bears on whether it gathers at the face of a growing film of Ni, or is buried in it.", "coverage": "2 O atoms in the cell, or 4.2 on each nm². One goes under the face while the others stay on their sites.", "method": "Plane-wave PAW DFT in VASP 6.6.1, with its usual datasets at 450 eV. rev-vdW-DF2 made the structures, from the proposals of the learned potential PET-MAD. RPBE, BEEF-vdW and r²SCAN+rVV10 are single points on those, with all lengths scaled to each one's own lattice. The face is an ideal one, in a small cell with no other defect, and energies are electronic unless they say otherwise. The slab is Ni54, 10.1 Å thick with its lowest 18 atoms held, in a cell of 0.48 nm² by 23.6 Å. Its k-mesh is 3×3 for structures and 5×5 for energies, which are extrapolated from a Gaussian smearing of 0.2 eV, and have a dipole correction. The slab is a ferromagnet in every run, and rev-vdW-DF2's nonlocal term has its form for spin. Against rev-vdW-DF2's, lengths are +1.8% in RPBE, +1.2% in BEEF-vdW, -0.6% in r²SCAN+rVV10. A depth is measured from the surface that a ball of radius 4 Å traces as it rolls over the film's nuclei. An atom is on the face where that is negative, shallow down to 2.15 Å, and deep from there to 4.3 Å.", "search": "PET-MAD relaxed 64 layers on the lone atom's sites, and DFT 2 of them. The layer is the lowest whose atoms all stay apart and on the face. The atom that goes under is PET-MAD's most weakly bound, among those whose removal moves no other by over 0.9 Å, if there are any. PET-MAD relaxed 229 starts of that atom, on the face and under it, and found 31 minima that leave the other atoms on their sites. DFT relaxed the lowest few of each zone, and also started in up to three shallow holes where PET-MAD has no minimum. A zone's state is the lowest that ended there. Any structure in which whole planes of the film had slid was set aside, even if lower, since these values are for the unfaulted film. PET-MAD then tried 79 bands between near minima, and 48 pushes of the atom. A top is the highest saddle that DFT converged on the lowest route that was found between two states, and was followed down on both sides. A route may begin at any site on the face whose depth is less than −0.8 Å, since moves along the face are taken to be easier. A lower state or route may exist, and a hop this near the face needn't have the bulk's barrier.", "known_errors": ["Our check against measurements, mostly quoted ones, had only lone atoms in pure metals, with no halogen and only two on a lattice site. It added the interstitials' zero-point energies. For the deepest H's energy against the enthalpy of solution in the bulk, in 14 cases (H), rev-vdW-DF2 was off by a mean 0.11 eV (24% of their mean size), and by 21% in the changes between them, which met our mark. The first figure is 42% in RPBE, 52% in BEEF-vdW and 23% in r²SCAN+rVV10. For the face's state against the deepest, beside the enthalpy of segregation, in 15 cases (C, S, Si and H), rev-vdW-DF2 was off by a mean 0.29 eV (23% of their mean size), and by 56% in the changes between them, which missed our mark. The first figure is 25% in RPBE, 25% in BEEF-vdW and 30% in r²SCAN+rVV10. Those on a lattice site were off by 0.70 eV (50%) and 0.75 eV (79%), against measurements that we had marked beforehand as weak.", "For the barriers against measured ones, most of which are of diffusion in the bulk and were set beside the inner hop's, in 15 cases (C, H, N and O), rev-vdW-DF2 was off by a mean 0.24 eV (18% of their mean size), and by 34% in the changes between them, which missed our mark. The first figure is 17% in RPBE, 19% in BEEF-vdW and 19% in r²SCAN+rVV10.", "In random samples, the differences between a case's states and tops moved by a mean 0.01 eV (1% of their mean size) and at most 0.10 eV, in 174 cases, with two more k-points each way in rev-vdW-DF2. Lone atoms' formation energies then moved by a mean 0.01 eV (1% of their mean size) and at most 0.14 eV, in 171 cases. The Bader charges' grid wasn't tested.", "Our DFT code, a second code with its own datasets, differed on the energies between states and tops by a mean 0.02 eV (1% of their mean size) and at most 0.14 eV, in 122 cases, and in r²SCAN+rVV10 by a mean 0.02 eV (1% of their mean size) and at most 0.15 eV, in 122 cases. It didn't repeat the formation energies.", "On lattice sites, a larger slab moved those differences in rev-vdW-DF2 by a mean 0.11 eV (13% of their mean size) and at most 0.53 eV, in 18 cases, and the formation energies by a mean 0.09 eV (5% of their mean size) and at most 0.59 eV, in 20 cases.", "Between the atoms, a larger slab moved those differences in rev-vdW-DF2 by a mean 0.08 eV (4% of their mean size) and at most 0.37 eV, in 9 cases, and the formation energies by a mean 0.05 eV (4% of their mean size) and at most 0.20 eV, in 9 cases.", "With three times the starts, on the same potential, 1 of 119 states and 1 of 15 tops were new or over 0.05 eV lower."], "states": {"on the face": {"mean_formation_energy_eV": {"from": "H2O less H2, in the gas", "rev-vdW-DF2": -0.05, "RPBE": 0.34, "BEEF-vdW": 0.17, "r²SCAN+rVV10": -0.07, "range": "0.41 eV, 260% of their mean size", "signs": "differ"}, "in_rev-vdW-DF2": {"depth_Å": -1.36, "height_over_the_clean_face's_outermost_atoms_Å": 1.17, "nearest_neighbours_Å": {"Ni": [1.83, 1.83, 1.83]}, "nearest_other_guest_Å": 4.28, "bader_charge_e": -0.8, "largest_move_of_a_film_atom_Å": 0.08, "strain_energy_of_the_film_without_its_guests_on_the_structures_mesh_eV": 0.12, "change_of_the_cell's_moment_μB": -0.8, "wavenumbers_cm-1": "391 396 484", "it_and_its_neighbours_Å": "O 0.00 0.00 1.17; Ni -1.27 0.73 0.07; Ni 1.27 0.73 0.07; Ni 0.00 -1.46 0.07; O -3.70 -2.14 1.19"}}, "shallow": {"energy_over_that_on_the_face_eV": {"rev-vdW-DF2": 2.43, "RPBE": 2.52, "BEEF-vdW": 2.41, "r²SCAN+rVV10": 2.63, "range": "0.22 eV, 9% of their mean size", "signs": "agree"}, "in_rev-vdW-DF2": {"depth_Å": 0.51, "height_over_the_clean_face's_outermost_atoms_Å": -0.65, "nearest_neighbours_Å": {"Ni": [1.83, 1.83, 1.83, 2.0, 2.0, 2.0]}, "nearest_other_guest_Å": 4.69, "bader_charge_e": -0.97, "largest_move_of_a_film_atom_Å": 0.27, "strain_energy_of_the_film_without_its_guests_on_the_structures_mesh_eV": 0.95, "change_of_the_cell's_moment_μB": -0.9, "wavenumbers_cm-1": "332 461 466", "it_and_its_neighbours_Å": "O 0.00 0.00 -0.65; Ni -1.40 0.81 0.19; Ni 0.00 -1.62 0.19; Ni 1.41 0.81 0.19; Ni -1.28 -0.74 -1.99; Ni 0.00 1.48 -1.99; Ni 1.29 -0.74 -1.99; O 0.00 4.28 1.27"}}, "deep": {"energy_over_that_on_the_face_eV": {"rev-vdW-DF2": 2.69, "RPBE": 2.75, "BEEF-vdW": 2.65, "r²SCAN+rVV10": 2.88, "range": "0.23 eV, 8% of their mean size", "signs": "agree"}, "in_rev-vdW-DF2": {"depth_Å": 3.04, "height_over_the_clean_face's_outermost_atoms_Å": -2.91, "nearest_neighbours_Å": {"Ni": [1.88, 1.89, 1.89, 1.9, 1.9, 1.9]}, "nearest_other_guest_Å": 4.46, "bader_charge_e": -0.98, "largest_move_of_a_film_atom_Å": 0.29, "strain_energy_of_the_film_without_its_guests_on_the_structures_mesh_eV": 0.98, "change_of_the_cell's_moment_μB": -0.6, "wavenumbers_cm-1": "434 449 468", "it_and_its_neighbours_Å": "O 0.00 0.00 -2.91; Ni 1.31 0.75 -1.79; Ni -1.33 0.75 -1.79; Ni -0.01 -1.53 -1.79; Ni -1.31 -0.76 -4.06; Ni 0.01 1.52 -4.05; Ni 1.32 -0.76 -4.05; O -1.23 -0.71 1.32"}}}, "barriers": {"rates": "By transition-state theory for one atom, at kT/h over the highest in free energy of the top and the two states, with no tunnelling or count of equivalent paths. Only that atom vibrates, harmonically and as in rev-vdW-DF2, with modes under 50 cm⁻¹ raised to that. At a top it has the two modes across its own motion.", "°C": [200, 300, 400], "from the face to the shallow state": "Unknown, which doesn't show that it's high. The path has a hump, at which no saddle was found.", "from the shallow state to the deep state": {"route": "PET-MAD's route has 5 saddles, of which DFT tried the highest 3.", "inward": {"no_single_barrier_or_rate": "In rev-vdW-DF2 on the structures' mesh, the route passes a minimum 2.41 eV under this state, at a depth of -1.4 Å, from which it has to climb 3.71 eV. That minimum would hold the atom, and the top's height wouldn't give the time that this way takes.", "top_over_this_state_eV": {"rev-vdW-DF2": 1.33, "RPBE": 1.15, "BEEF-vdW": 1.2, "r²SCAN+rVV10": 1.28, "range": "0.18 eV, 15% of their mean size"}}, "outward": {"no_single_barrier_or_rate": "In rev-vdW-DF2 on the structures' mesh, the route passes a minimum 2.61 eV under this state, at a depth of -1.4 Å, from which it has to climb 2.41 eV. That minimum would hold the atom, and the top's height wouldn't give the time that this way takes.", "top_over_this_state_eV": {"rev-vdW-DF2": 1.07, "RPBE": 0.92, "BEEF-vdW": 0.97, "r²SCAN+rVV10": 1.03, "range": "0.15 eV, 15% of their mean size"}}, "top_in_rev-vdW-DF2": {"depth_Å": 1.73, "height_over_the_clean_face's_outermost_atoms_Å": -1.77, "nearest_neighbours_Å": {"Ni": [1.72, 1.72, 1.72]}, "nearest_other_guest_Å": 3.0, "bader_charge_e": -0.89, "largest_move_of_a_film_atom_Å": 0.28, "strain_energy_of_the_film_without_its_guests_on_the_structures_mesh_eV": 1.93, "change_of_the_cell's_moment_μB": -1.1, "wavenumbers_cm-1": "698 699", "it_and_its_neighbours_Å": "O 0.00 0.00 -1.77; Ni -1.48 -0.85 -1.99; Ni 0.00 1.71 -1.99; Ni 1.48 -0.85 -1.98; O 0.00 0.00 1.24"}, "minima_on_its_two_sides_in_rev-vdW-DF2": {"outer": {"is": "shallow", "depth_Å": 1.11, "eV_against_the_top_on_the_structures_mesh": -0.82}, "inner": {"is": "deep", "depth_Å": 2.52, "eV_against_the_top_on_the_structures_mesh": -0.82}}}}, "run_times": ["rev-vdW-DF2 single points on a crystal at several volumes in VASP (1 atoms): 356 s on 16 vCPUs (AMD EPYC).", "RPBE single points on a crystal at several volumes in VASP (1 atoms): 41 s on 16 vCPUs (AMD EPYC).", "BEEF-vdW single points on a crystal at several volumes in VASP (1 atoms): 380 s on 16 vCPUs (AMD EPYC).", "r²SCAN+rVV10 single points on a crystal at several volumes in VASP (1 atoms): 106 s on 16 vCPUs (AMD EPYC).", "a search with the learned potential PET-MAD, 8 runs (54 to 56 atoms): 14 to 4,176 s each on 16 vCPUs (AMD EPYC, Intel Xeon).", "rev-vdW-DF2 relaxation of a slab in VASP, with the learned potential PET-MAD choosing the steps, 17 runs (54 to 56 atoms): 1,614 to 9,162 s each on 16 vCPUs (AMD EPYC, Intel Xeon).", "rev-vdW-DF2 single point on a slab in VASP, with Bader's charges by critic2, 9 runs (54 to 56 atoms): 1,341 to 4,289 s each on 16 vCPUs (AMD EPYC, Intel Xeon).", "RPBE, BEEF-vdW and r²SCAN+rVV10 single points on a slab in VASP, 5 runs (54 to 56 atoms): 8,467 to 14,018 s each on 16 vCPUs (AMD EPYC).", "rev-vdW-DF2 test for spin, force constants of a guest, and single point without it in VASP, 4 runs (56 atoms): 2,990 to 4,063 s each on 16 vCPUs (AMD EPYC, Intel Xeon).", "rev-vdW-DF2 band between two minima in VASP, with the learned potential PET-MAD choosing the steps (56 atoms): 22,327 s on 32 vCPUs (Intel Xeon).", "rev-vdW-DF2 search for a saddle in VASP, with the learned potential PET-MAD choosing the steps, 3 runs (56 atoms): 4,646 to 12,754 s each on 16 vCPUs (AMD EPYC).", "rev-vdW-DF2 relaxations from a saddle's two sides in VASP, with the learned potential PET-MAD choosing the steps (56 atoms): 5,898 s on 16 vCPUs (AMD EPYC).", "rev-vdW-DF2 relaxation of a molecule, and its single points in four functionals, in VASP, 2 runs (2 to 3 atoms): 132 to 209 s each on 16 vCPUs (AMD EPYC)."]}